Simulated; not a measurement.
{"formula": "Sc2Te3", "space_group": "Fddd", "property": "pair of antisites", "of": {"defect": "Sc and Te on each other's sites", "ends_as": "another defect, in which an exchanged atom lies far from the site that it was given", "charge": 0}, "method": {"name": "r²SCAN+rVV10 supercell, relaxed in a fixed cell", "program": "dft", "known_error": "It wasn't checked against measurement; in seven tests a larger cell changed it by up to 0.34 eV, and may change it by more where the two atoms aren't neighbours or leave their sites."}, "notes": ["Two nearby atoms of unlike elements, from among Sc and Te, were exchanged in a supercell of 60 atoms that repeats every 11.7 Å, and all atoms were relaxed in the fixed cell.", "This functional tends to spread electrons that may really be localised, with a distortion and a deep level, and no starting structure was made to localise one.", "Only the neutral defect was calculated, though in a crystal with a gap a charged one may cost less.", "An element's sites are numbered in the order in which the structure lists them.", "The values leave out spin–orbit coupling.", "The remaining notes are on the crystal's structure and ground state.", "With spin–orbit coupling a gap in r²SCAN+rVV10 is usually too narrow, so it needn't be nearer the real one than the gap without."], "caution": "The crystal's structure or ground state is in some doubt; see the notes after the results.", "values": {"energy_to_exchange_two_nearby_atoms_eV": 6.37}, "structure": {"origin_choice": 2, "cell": {"a": 8.255, "b": 11.661, "c": 24.681}, "sites": [["Sc", "16g", 0.125, 0.125, 0.0428], ["Sc", "16g", 0.125, 0.125, 0.3746], ["Te", "16e", 0.378, 0.125, 0.125], ["Te", "32h", 0.1247, 0.3749, 0.5419]], "relaxed_in": "r²SCAN+rVV10", "starting_structure": "a measured one from the Crystallography Open Database"}, "ground_state": {"method": "r²SCAN+rVV10", "program": "dft", "energy_above_hull_meV_per_atom": 0, "magnetic_order": "none"}, "notes_on_the_results": {"notes": ["The cheapest pair that stays exchanged is Sc1–Te2 (5.05 Å), whose exchange takes 6.37 eV.", "The exchanged Sc ends 3.0 Å from the site that it was given, so the energy is that of what the swap turns into, and not of a plain pair of antisites. The distances that shorten by 0.4 Å or more, to under 3.6 Å, are 2 Sc–Te from 4.11 to 2.77 Å, 1 Sc–Te from 5.83 to 2.84 Å, 3 Sc–Te from 4.12 to 2.90 Å, 1 Sc–Te from 4.06 to 3.18 Å, 1 Sc–Te from 4.10 to 3.52 Å and 1 Te–Te from 4.11 to 3.53 Å. Besides, 3 Te and 1 Sc move by 0.6 to 3.0 Å.", "It has a moment of 0.98 μB. This cell's electrons don't divide between the spins in whole numbers, as a lone defect's would, so its moment is unsure. The crystal's gap in r²SCAN+rVV10 is 0.24 eV, and the swap leaves 1.0 electrons in the conduction band or near it. Electrons or holes crowd the band of so small a cell, and an estimate of that, 0.22 eV, has been taken off the energy. Even so, the swap's energy can lie 0.5 eV from a lone one's.", "A learned potential (PET-OMat) gave DFT its first guesses, and looked for other minima only for other pairs. Also relaxed: Sc1–Te1 (5.07 Å), 0.07 eV higher; Sc1–Te2 (5.02 Å) from a pushed guess, 0.09 eV higher; Sc1–Te2 (5.02 Å) from its first guess, 0.26 eV higher. Sc1–Te2 (2.92 Å), Sc2–Te1 (2.92 Å), Sc2–Te2 (2.90 Å), Sc2–Te2 (2.92 Å), Sc1–Te1 (2.91 Å) and Sc1–Te2 (2.94 Å) don't count, since on relaxing one of the two atoms goes back to its own site. Further pairs were relaxed only with that potential, which can't rule out Sc2–Te1 (5.07 Å), Sc2–Te2 (5.04 Å), Sc2–Te2 (5.05 Å) and Sc2–Te1 (5.03 Å).", "The remaining notes are on the crystal's structure and ground state.", "In r²SCAN+rVV10, a gap as narrow as this crystal's is often half the real one, or less."]}, "run_times": {"this_property": ["The learned potential PET-OMat, relaxations of a supercell with an antisite pair, 2 runs (60 atoms): 29 s (6 defect positions) and 56 s (7 defect positions) on 16 vCPUs (Intel Xeon).", "r²SCAN+rVV10 relaxation in a fixed cell, 13 runs (60 atoms, 2×2×2 k-mesh): from 61 s (4 steps) to 19 min (spin-polarised, 42 steps) on 16 vCPUs, summing to 67 min.", "r²SCAN+rVV10 single point, 23 runs: from 16 s (20 atoms, 135 k-points) to 7.0 min (60 atoms, 45 k-points, spin-polarised) on 16 vCPUs, summing to 60 min.", "r²SCAN+rVV10 single point (20 atoms, 24 k-points): 17 s on 4 vCPUs (AMD EPYC).", "Together these used 34 vCPU-hours.", "Its runs, timed or not, include those on the perfect crystal."]}}